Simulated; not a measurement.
{"formula": "Y3PdAg2In3", "space_group": "P-62m", "property": "electric field gradients and quadrupole couplings", "method": {"name": "r²SCAN", "program": "our DFT code", "known_error": "In our tests on 74 crystals, 83 quadrupole couplings of various elements lay typically 10% from the measured ones, and within 25% four times in five, though small ones can be far off."}, "notes": ["The gradients are for atoms at rest. Vzz is the tensor's principal value of largest size. A coupling is the size of eQVzz/h, for the isotope's tabulated quadrupole moment Q (Stone, IAEA, INDC(NDS)-0833, 2021).", "Spin–orbit coupling is left out, which can move the gradients at and beside In. In our tests it moved some heavy elements' by next to nothing, and Bi's in Bi₂Se₃ by over half.", "The gradient at Pd is what is left of large parts that cancel. In our repeats of gradients over 0.3 × 10²¹ V/m² that passed our other checks, our DFT code's and VASP's sizes differed by over a quarter at 3 of 36 sites of Pd and 12 of 55 of Pt."], "caution": "Some of these results are doubtful; see the notes after them.", "structure": {"cell": {"a": 7.719, "c": 3.957}, "sites": [["Y", "3f", 0.4024, 0, 0], ["Pd", "1a", 0, 0, 0], ["Ag", "2d", "1/3", "2/3", 0.5], ["In", "3g", 0.7454, 0, 0.5]], "relaxed_in": "r²SCAN", "starting_structure": "a calculated one from the Open Quantum Materials Database"}, "values": {"sites": {"Y": {"Vzz_1e21_V_per_m2": -1.87, "asymmetry": 0.21}, "Pd": {"Vzz_1e21_V_per_m2": 4.56, "asymmetry": 0.0, "isotope": "105Pd", "quadrupole_coupling_size_MHz": 72.8, "highest_NQR_line_MHz": 21.8}, "Ag": {"Vzz_1e21_V_per_m2": 8.0, "asymmetry": 0.0}, "In": {"Vzz_1e21_V_per_m2": -5.24, "asymmetry": 0.28, "Vzz_axis": "at right angles to c", "isotope": "115In", "quadrupole_coupling_size_MHz": 97.8, "highest_NQR_line_MHz": 16.2}}}, "ground_state": {"method": "r²SCAN", "program": "our DFT code", "energy_above_hull_meV_per_atom": 2, "magnetic_order": "none"}, "notes_on_the_results": {"notes": ["At In, a coarser mesh of k-points changes the gradient by 6%.", "By Löwdin's projections, In's p orbital along the axis of Vzz holds 0.94 electrons, and the two across it 0.80 each on average. These counts move charge from anions to cations, so they compare only between sites with like neighbours, and to about 0.03 electron. In our tests an imbalance of under 0.2 electron followed the gradient poorly.", "At Y, Pd and Ag, a coarser mesh of k-points may change the gradient by up to a quarter, or by 0.04 × 10²¹ V/m² where it is small."]}, "run_times": {"this_property": ["Our DFT code, r²SCAN single point with electric field gradients (9 atoms, 2,541 k-points): 21 s on 16 vCPUs (AMD EPYC).", "Our DFT code, r²SCAN single point with electric field gradients (9 atoms, 1,296 k-points): 47 s on 4 vCPUs (AMD EPYC).", "Our DFT code, r²SCAN single point (9 atoms, 588 k-points): 43 s on 4 vCPUs (AMD EPYC).", "Together these used 12 vCPU-minutes."]}}